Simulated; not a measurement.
{"formula": "ScFe6P4", "space_group": "P-6m2", "property": "Bader charges", "method": {"name": "r²SCAN, with Bader's analysis of the density", "program": "our DFT code", "known_error": "In our tests on over 100 crystals, our DFT code's and VASP's mean charges of an element differed by 0.01 e in the median, and by about 0.3 e at most, in perchlorates, where our DFT code's match a calculation with all the electrons."}, "notes": ["Sites are numbered by element in the order of the structure's list, and are given only where an element's atoms differ by 0.05 e or more.", "A Bader charge is not an oxidation state: in a salt it's usually smaller, and in an alloy it also counts how the atoms share the space.", "Our own script averages the atoms' charges, and gives any maximum of the density on a bond between two like atoms of a non-metal or metalloid to those atoms.", "Electrons between the atoms, as in an electride, count as an atom's unless the density has a maximum there.", "The remaining notes are on the crystal's structure and ground state.", "r²SCAN puts the magnetic metals Cr, Fe and Co too low in energy beside many of their compounds, so one that has been made can seem unstable, most of all where that element is among its competing phases.", "r²SCAN can give a metal moments that are too large, or that the real one lacks, and can choose the wrong order."], "caution": "The crystal's structure or ground state is in some doubt; see the notes after the results.", "structure": {"cell": {"a": 6.566, "c": 3.525}, "sites": [["Sc", "1a", 0, 0, 0], ["Fe", "3j", 0.5419, 0.4581, 0], ["Fe", "3k", 0.2032, 0.7968, 0.5], ["P", "1c", "1/3", "2/3", 0], ["P", "3k", 0.82, 0.18, 0.5]], "relaxed_in": "r²SCAN", "starting_structure": "a calculated one, made by putting other elements into a structure from the Materials Project or the Crystallography Open Database and relaxing it with the learned potential PET-OMat"}, "values": {"mean_charges_e": {"Sc": 1.62, "Fe": 0.34, "P": -0.92}, "charges_of_unlike_sites_e": {"Fe1": 0.48, "Fe2": 0.2}, "mean_basin_volumes_Å3": {"Sc": 9.9, "Fe": 10.2, "P": 15.1}}, "ground_state": {"method": "r²SCAN", "program": "our DFT code", "energy_above_hull_meV_per_atom": 27, "magnetic_order": "antiferromagnetic"}, "notes_on_the_results": {"notes": ["The remaining notes are on the crystal's structure and ground state.", "In its magnetic order, a distortion strains the crystal by up to 0.3% and shifts atoms by up to 0.02 Å, which is averaged out in the structure that is given."]}, "run_times": {"this_property": ["Our DFT code, r²SCAN single point with Bader charges (22 atoms, 512 k-points, spin-polarised): 3.6 min on 16 vCPUs (AMD EPYC)."]}}